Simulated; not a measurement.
{"material": "amorphous Al₆₀Hf₃₁Ta₉ oxide", "nominal_atomic_percent": {"Al": 21.86, "Hf": 11.29, "O": 63.57, "Ta": 3.28}, "how_its_cells_were_made": "The learned potential PET-MAD-S 1.6 cooled 6 melts of about 97 atoms (starting temperature 4000 to 4500 K) at 88 to 99 K/ps, with its pressure corrected to DFT's, to 45% of their starting temperature, and then to 300 K in a few ps. VASP, in r²SCAN+rVV10 without spin, then relaxed each glass's atoms and volume at 0 K. Springs kept the hot anions from pairing. So fast a quench leaves more disorder than a real glass has, and the composition may really crystallise or unmix.", "cells": 6, "density": {"method": "The volume that VASP's r²SCAN+rVV10 gave after the learned potential's quench.", "known_error": "It was 4% from the measured density (root mean square) in 45 oxide glasses and dense films.", "g_per_cm3": 6.06}, "thermal_conductivity": {"method": "Calculated by the harmonic theory of Allen and Feldman, in r²SCAN+rVV10 without spin, by our plane-wave PAW DFT code. That relaxed each cell's atoms again at its volume, to 0.003 eV/Å, and found its force constants by perturbation theory, at 500 eV and Γ. They were interpolated to 4×4×4 wavevectors, with the long-ranged forces of the Born charges. A mode's diffusivity sums its couplings to the others by the heat flux, and we gave that sum's delta function a Gaussian's standard deviation of 1.3 to 1.5 meV, which is four spacings of the lower half of the modes. The modes have Bose–Einstein statistics, and the structure is frozen at every temperature. Anharmonicity, the long free paths of sound waves, any electrons' heat and a film's interfaces are left out.", "known_error": "It usually reads low, and it failed its check on films. For about 55 bulk oxide glasses at room temperature, it gave a median 0.8 of the measured value, and 0.65 to 1.1 for eight in ten. About a quarter of those were measured as diffusivities, which we multiplied by our own heat capacities. For 19 oxide and nitride films the median was 0.8 too, but that range was 0.5 to 1.6, and it predicted the changes between one laboratory's films no better than assuming none. In–Zn and In–Ga–Zn oxides read 0.45 to 0.75, and no oxide of Hf or Zr could be checked. Other temperatures are nearly unchecked, and the cold values can be much lower still, as Si₃N₄'s was at 100 K.", "numerical_tests": "In tests on three to fourteen oxide cells each, other k-points, a higher cutoff or HSE06 moved the value at 300 K by under 2%. Twice the atoms moved Al₂O₃'s by 2%, and SiO₂'s by −1 ± 8%. VASP's force constants, with our own sum, agreed within 3% in two cells.", "cautions": ["Some of these results are doubtful; see the notes after them."], "at_300_k_w_per_m_k": 0.912, "its_standard_error_over_the_cells": 0.01, "by_cell_at_300_k_w_per_m_k": {"1": 0.959, "2": 0.893, "3": 0.887, "4": 0.898, "5": 0.887, "6": 0.946}, "thermal_diffusivity_at_300_k_mm2_per_s": 0.368, "by_temperature_w_per_m_k": {"100 K": 0.372, "150 K": 0.56, "200 K": 0.711, "250 K": 0.826, "300 K": 0.912, "400 K": 1.02, "500 K": 1.09, "600 K": 1.13}, "notes_on_the_results": {"cautions": ["In cell 6, some interpolated modes away from Γ are imaginary, and are left out."]}}, "minimum_thermal_conductivity": {"method": "Cahill and Pohl's formula, for comparison, with the speeds of sound from Voigt's averages of VASP's r²SCAN+rVV10 elastic constants. For those a learned potential proposed how the ions follow a strain.", "known_error": "For about 75 oxides and nitrides, the value at 300 K was a median 1.0 times the measured one, and 0.7 to 1.6 for eight in ten. Such cells' Young's moduli average about a fifth under the measured ones, so the speeds are probably a tenth low.", "longitudinal_and_transverse_speeds_km_per_s": [5.7, 3.07], "at_300_k_w_per_m_k": 1.1, "at_high_temperature_w_per_m_k": 1.3}, "thermodynamics": {"method": "Our harmonic sums over the same r²SCAN+rVV10 modes of our DFT code, at constant volume.", "known_error": "They weren't checked against measurements. They leave out anharmonicity, expansion, the glass transition and the configurational entropy.", "heat_capacity_j_per_g_k": {"100 K": 0.143, "150 K": 0.23, "200 K": 0.304, "250 K": 0.363, "300 K": 0.409, "400 K": 0.47, "500 K": 0.507, "600 K": 0.529}, "vibrational_entropy_at_300_k_j_per_k_and_mole_of_atoms": 16.3, "zero_point_energy_mev_per_atom": 81.0}, "vibrations": {"method": "Our sums over the same harmonic r²SCAN+rVV10 modes and Allen–Feldman diffusivities of our DFT code, with the cells pooled. A participation ratio is 1 where all atoms share a mode's energy equally.", "known_error": "They weren't checked against measurements. In four cells of various glasses, VASP's wavenumbers agreed within about 5 cm⁻¹ (root mean square). So small a cell describes the lowest band poorly, and overstates a localised mode's participation ratio.", "columns": ["per cent of the modes", "their mean diffusivity in mm²/s", "per cent of the conductivity at 300 K", "their mean participation ratio at Γ", "per cent of the infrared intensity at Γ, by the Born charges of every cell"], "by_wavenumber_per_cm": {"0 to 100": [6.3, 0.586, 14.5, 0.17, 0.7], "100 to 200": [13.7, 0.38, 19.6, 0.28, 3.2], "200 to 300": [14.2, 0.38, 18.7, 0.43, 8.4], "300 to 400": [14.0, 0.372, 16.3, 0.43, 13.5], "400 to 500": [12.9, 0.349, 12.2, 0.4, 17.2], "500 to 600": [12.2, 0.302, 8.4, 0.36, 18.7], "600 to 700": [9.6, 0.284, 5.1, 0.31, 17.3], "700 to 800": [8.3, 0.259, 3.2, 0.26, 11.3], "800 to 900": [6.2, 0.24, 1.7, 0.18, 6.1], "900 to 1000": [2.3, 0.158, 0.3, 0.07, 3.0], "1000 to 1100": [0.3, 0.023, 0.0, 0.02, 0.6]}}, "dielectric_response": {"method": "Perturbation theory in r²SCAN+rVV10 by our DFT code, on a shifted 2×2×2 mesh, with the ions' part from the harmonic modes at Γ. One soft mode can dominate that part in a cell, so these are medians over every cell.", "known_error": "These weren't themselves checked against measurements. In 356 oxide cells both constants were a median 2% above those of a method in VASP, whose static constant erred by about 25% against measured oxides. That one was 1.6 to 1.8 times too high for five of nine films with much La or Zr, and only 0.4 to 0.6 of the four highest measured constants, those of Nb₂O₅, SrTa₂O₆, LaLuO₃ and a bismuth borate.", "electronic_dielectric_constant": 3.49, "static_dielectric_constant": 13.3, "mean_born_charges_e": {"Al": 2.94, "Hf": 4.71, "O": -2.12, "Ta": 5.25}}, "run_times": ["r²SCAN+rVV10 relaxation, perturbation theory with a field and Allen–Feldman sums in our DFT code, 6 runs (96 to 102 atoms): 439 to 618 s each on 16 vCPUs (AMD EPYC)."]}